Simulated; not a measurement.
{"material": "amorphous Al₂Hf₂O₇ on 4H-SiC", "family": "amorphous insulators on GaN and silicon carbide", "design": {"channel": "4H-SiC", "host": "Hf", "guest": "Al", "share": 0.5, "nitrogen": 0}, "what": "one cell of amorphous Al₂Hf₂O₇", "formula": "Al20Hf20O70", "method": "Quenched from the melt with the learned potential PET-MAD, which also gave the vibrations, and relaxed with its cell in r²SCAN (our DFT code). The gap with vibrations is from one snapshot, so its difference from the gap at rest is noisy. A gap is at Γ. It passes over one filled level for every 20 anions, and up to as many empty ones that are spread over fewer than ten atoms. The optical permittivity is from r²SCAN in VASP.", "check_against_measurements": {"summary": "Barriers for holes were compared with 18 photoemission values from three groups, mostly of simple oxides on GaN. A change of insulator within one group's values was 0.63 eV off, against 1.03 eV for predicting no change, but among the metal oxides alone it was hardly better than predicting no change. Barriers for electrons failed the same check (1.6 eV off, no better than no change), and oxynitrides, the interface's own dipole and the other properties are unchecked.", "properties": {"barrier for holes": {"bar": "missed, with an error in a change of 0.63 eV, where 0.5 was allowed and predicting no change gives 1.03", "least_change_taken_as_resolved": "0.65 eV"}}, "failed": {"barrier for electrons": "an error in a change of 1.63 eV, against a bar of 0.50 and 1.60 for predicting no change"}}, "known_limit": "Against 12 measured cases on GaN and SiC, ten of this method's conduction edges were within about 0.8 eV, as often high as low. MgO's was about 3 eV too low, and that of an oxide of Al and Ti 1.5 eV too high. So a change in the barrier for electrons between insulators was no better than predicting none.", "caveats": ["By our own rule, a cell is partly crystallised if its cations' strongest Bragg peak is over half a perfect crystal's. Glassy ones have 0.15 to 0.4 of it, and some lie between.", "The hybrid's gaps of these glasses can miss those of real films by about 2 eV either way. Silica's is 9.9 eV against a measured 8.9 (Afanas'ev and Stesmans, 2000), and MgO's barriers on GaN are 2.3 eV for holes and 0.1 for electrons, against a measured 1.2 and 2.8 (Supardan and colleagues, 2019)."], "quench_ps": 13.8, "partly_crystallised": false, "density_g_cm3": 6.565, "optical_permittivity_zz": 3.478, "gap_ev": {"r2scan": 4.592, "hse06": 5.704, "dielectric_dependent_pbe0": 6.827, "dielectric_dependent_pbe0_with_vibrations": 6.602}, "cations": {"Al": {"anions_around": 4.9, "median_bond_angstrom": 1.833}, "Hf": {"anions_around": 6.4, "median_bond_angstrom": 2.109}}, "largest_force_left_ev_angstrom": 0.024, "structure_from_learned_potential": {"lattice_angstrom": [[11.041, 0.0, 0.0], [0.0, 11.041, 0.0], [0.0, 0.0, 11.041]], "sites_fractional": [["O", 0.2379, 0.8819, 0.723], ["Hf", 0.2799, 0.9246, 0.1065], ["O", 0.1365, 0.5898, 0.8914], ["O", 0.4862, 0.7944, 0.6649], ["O", 0.4114, 0.504, 0.4204], ["Hf", 0.0182, 0.2135, 0.6881], ["Hf", 0.538, 0.6345, 0.7341], ["Hf", 0.6999, 0.3283, 0.6494], ["Hf", 0.4416, 0.1491, 0.5379], ["O", 0.9648, 0.5021, 0.1998], ["Al", 0.0065, 0.9128, 0.4505], ["O", 0.571, 0.4643, 0.6746], ["O", 0.5481, 0.6755, 0.3447], ["O", 0.6994, 0.888, 0.5392], ["O", 0.6854, 0.7415, 0.8015], ["O", 0.3615, 0.5537, 0.6327], ["Al", 0.3922, 0.2608, 0.2716], ["O", 0.8635, 0.6223, 0.9374], ["O", 0.5038, 0.3688, 0.2504], ["O", 0.3902, 0.8007, 0.0142], ["Al", 0.5401, 0.5177, 0.3008], ["Al", 0.0993, 0.8129, 0.6494], ["Al", 0.4836, 0.9998, 0.2881], ["O", 0.3625, 0.6822, 0.8259], ["O", 0.1376, 0.8328, 0.0437], ["O", 0.1856, 0.1714, 0.7666], ["O", 0.274, 0.0621, 0.5322], ["Al", 0.862, 0.3696, 0.1798], ["O", 0.6904, 0.7786, 0.0464], ["O", 0.7797, 0.4047, 0.0428], ["Hf", 0.7985, 0.767, 0.6534], ["Al", 0.7704, 0.5544, 0.4522], ["O", 0.8971, 0.6258, 0.6965], ["O", 0.9434, 0.1393, 0.8571], ["O", 0.7153, 0.1642, 0.4303], ["Hf", 0.7091, 0.5656, 0.9985], ["O", 0.2949, 0.443, 0.8323], ["Al", 0.5567, 0.1008, 0.8137], ["O", 0.8428, 0.2023, 0.6399], ["O", 0.1417, 0.3117, 0.2722], ["Al", 0.2983, 0.9196, 0.4494], ["O", 0.5445, 0.5828, 0.9161], ["O", 0.7321, 0.2617, 0.2225], ["O", 0.4727, 0.0109, 0.1277], ["Hf", 0.3842, 0.8773, 0.829], ["Al", 0.1772, 0.2857, 0.432], ["Al", 0.0371, 0.4356, 0.3329], ["Al", 0.4149, 0.1246, 0.038], ["O", 0.3547, 0.7646, 0.4608], ["O", 0.8101, 0.9448, 0.7398], ["O", 0.95, 0.2467, 0.1072], ["Hf", 0.9912, 0.5116, 0.6076], ["O", 0.9026, 0.919, 0.9581], ["Al", 0.6237, 0.2897, 0.3457], ["Hf", 0.7175, 0.8954, 0.9126], ["O", 0.6747, 0.6577, 0.5599], ["O", 0.3297, 0.2591, 0.4191], ["O", 0.0139, 0.8615, 0.3012], ["O", 0.6118, 0.1401, 0.6635], ["O", 0.148, 0.6452, 0.6346], ["O", 0.7392, 0.3263, 0.8231], ["O", 0.3798, 0.2987, 0.6485], ["O", 0.1401, 0.4412, 0.47], ["Hf", 0.9864, 0.9333, 0.1297], ["Al", 0.9576, 0.976, 0.8105], ["O", 0.3212, 0.9432, 0.2886], ["O", 0.3177, 0.019, 0.953], ["O", 0.9515, 0.8107, 0.5594], ["O", 0.152, 0.8728, 0.5001], ["O", 0.4726, 0.2064, 0.9122], ["Hf", 0.9788, 0.6762, 0.2806], ["O", 0.0782, 0.2105, 0.5226], ["Al", 0.4055, 0.6437, 0.9834], ["Hf", 0.7644, 0.0543, 0.5688], ["O", 0.5041, 0.154, 0.3308], ["O", 0.0186, 0.817, 0.7939], ["Hf", 0.8163, 0.2284, 0.9517], ["O", 0.3238, 0.2054, 0.1407], ["O", 0.6766, 0.4575, 0.3688], ["O", 0.5507, 0.9446, 0.8544], ["O", 0.6007, 0.8932, 0.3077], ["Hf", 0.3231, 0.2671, 0.8146], ["O", 0.4652, 0.9717, 0.4696], ["O", 0.1239, 0.06, 0.1317], ["Al", 0.1271, 0.2301, 0.1242], ["O", 0.1749, 0.3187, 0.9964], ["Hf", 0.2664, 0.6072, 0.4642], ["O", 0.6969, 0.0933, 0.9229], ["O", 0.7971, 0.6905, 0.3367], ["O", 0.62, 0.5813, 0.1583], ["O", 0.5547, 0.3095, 0.5049], ["O", 0.0411, 0.3871, 0.7211], ["Hf", 0.0136, 0.7142, 0.944], ["Al", 0.2153, 0.469, 0.9744], ["Hf", 0.8544, 0.155, 0.3092], ["Al", 0.2212, 0.0383, 0.6807], ["O", 0.8135, 0.4421, 0.5721], ["Al", 0.2514, 0.5816, 0.7549], ["O", 0.3181, 0.5455, 0.0639], ["O", 0.0522, 0.0142, 0.6819], ["O", 0.9194, 0.3237, 0.3363], ["O", 0.9411, 0.7458, 0.1188], ["O", 0.1488, 0.6293, 0.3268], ["Hf", 0.5442, 0.8003, 0.4838], ["Al", 0.4497, 0.4262, 0.5656], ["O", 0.9073, 0.0356, 0.4493], ["O", 0.8461, 0.0213, 0.1899], ["Hf", 0.6692, 0.7505, 0.2265], ["O", 0.3982, 0.0703, 0.7283], ["O", 0.9407, 0.5528, 0.4284]]}, "structure_after_r2scan": {"lattice_angstrom": [[11.055, -0.113, 0.084], [-0.113, 11.076, -0.324], [0.084, -0.324, 10.814]], "sites_fractional": [["O", 0.2418, 0.8788, 0.7239], ["Hf", 0.2642, 0.9226, 0.1067], ["O", 0.1201, 0.5875, 0.9043], ["O", 0.4844, 0.7924, 0.6632], ["O", 0.4111, 0.4978, 0.4064], ["Hf", 0.0153, 0.1938, 0.668], ["Hf", 0.5438, 0.6399, 0.7301], ["Hf", 0.6919, 0.3317, 0.6384], ["Hf", 0.435, 0.1493, 0.534], ["O", 0.9654, 0.511, 0.1898], ["Al", 0.0144, 0.9184, 0.4745], ["O", 0.5686, 0.47, 0.6635], ["O", 0.5545, 0.6689, 0.3315], ["O", 0.6987, 0.8873, 0.5479], ["O", 0.6842, 0.7565, 0.8028], ["O", 0.3556, 0.5506, 0.6218], ["Al", 0.3979, 0.2499, 0.2722], ["O", 0.8404, 0.6086, 0.9501], ["O", 0.513, 0.3531, 0.2393], ["O", 0.3801, 0.8034, 0.0135], ["Al", 0.5444, 0.5109, 0.2864], ["Al", 0.1036, 0.8064, 0.654], ["Al", 0.494, 0.9905, 0.2775], ["O", 0.3613, 0.6804, 0.8232], ["O", 0.1176, 0.818, 0.0665], ["O", 0.182, 0.1786, 0.7427], ["O", 0.2687, 0.0561, 0.5249], ["Al", 0.8768, 0.3551, 0.1777], ["O", 0.6658, 0.8241, 0.0556], ["O", 0.7801, 0.3715, 0.0488], ["Hf", 0.8026, 0.7651, 0.6556], ["Al", 0.7727, 0.5554, 0.4485], ["O", 0.8972, 0.6256, 0.7089], ["O", 0.97, 0.1308, 0.852], ["O", 0.7361, 0.1927, 0.48], ["Hf", 0.7017, 0.5074, 0.9709], ["O", 0.2831, 0.4483, 0.8238], ["Al", 0.5458, 0.1115, 0.8145], ["O", 0.8307, 0.2079, 0.7002], ["O", 0.1549, 0.3286, 0.2549], ["Al", 0.3026, 0.9097, 0.4446], ["O", 0.5427, 0.5875, 0.9097], ["O", 0.7577, 0.2539, 0.2509], ["O", 0.4831, 0.0181, 0.1199], ["Hf", 0.3858, 0.872, 0.8276], ["Al", 0.1701, 0.2912, 0.414], ["Al", 0.0594, 0.46, 0.3168], ["Al", 0.4105, 0.1189, 0.0356], ["O", 0.3615, 0.7575, 0.4499], ["O", 0.8205, 0.9468, 0.7429], ["O", 0.9703, 0.2556, 0.079], ["Hf", 0.9877, 0.5076, 0.6075], ["O", 0.8952, 0.9291, 0.9693], ["Al", 0.63, 0.2932, 0.3419], ["Hf", 0.7093, 0.9135, 0.9174], ["O", 0.6774, 0.6559, 0.5614], ["O", 0.3217, 0.2547, 0.4167], ["O", 0.014, 0.8682, 0.3153], ["O", 0.5992, 0.149, 0.6656], ["O", 0.1467, 0.6421, 0.6393], ["O", 0.7193, 0.3699, 0.827], ["O", 0.383, 0.3015, 0.6503], ["O", 0.141, 0.4422, 0.473], ["Hf", 0.9743, 0.9418, 0.1457], ["Al", 0.9669, 0.9715, 0.8186], ["O", 0.3285, 0.9351, 0.2823], ["O", 0.3089, 0.0132, 0.952], ["O", 0.9572, 0.8021, 0.5641], ["O", 0.1595, 0.854, 0.4986], ["O", 0.4629, 0.2126, 0.9181], ["Hf", 0.9717, 0.6836, 0.2862], ["O", 0.0552, 0.2044, 0.4805], ["Al", 0.4059, 0.6467, 0.9816], ["Hf", 0.7533, 0.0513, 0.5991], ["O", 0.5087, 0.1462, 0.3363], ["O", 0.0233, 0.8161, 0.8074], ["Hf", 0.8308, 0.2392, 0.913], ["O", 0.3164, 0.1928, 0.1448], ["O", 0.6749, 0.4588, 0.364], ["O", 0.5455, 0.9594, 0.8519], ["O", 0.6054, 0.882, 0.3028], ["Hf", 0.3142, 0.2713, 0.8193], ["O", 0.467, 0.9668, 0.4718], ["O", 0.1205, 0.058, 0.1288], ["Al", 0.1345, 0.2293, 0.1119], ["O", 0.1975, 0.3142, 0.9838], ["Hf", 0.2699, 0.6029, 0.4579], ["O", 0.6999, 0.1151, 0.9083], ["O", 0.7956, 0.6876, 0.3439], ["O", 0.6268, 0.5668, 0.1397], ["O", 0.5503, 0.3106, 0.4963], ["O", 0.0262, 0.3694, 0.706], ["Hf", 0.9925, 0.7084, 0.952], ["Al", 0.2101, 0.4739, 0.9738], ["Hf", 0.8816, 0.1791, 0.3669], ["Al", 0.2297, 0.0328, 0.6811], ["O", 0.813, 0.438, 0.5644], ["Al", 0.2505, 0.5813, 0.7493], ["O", 0.3187, 0.5499, 0.0627], ["O", 0.062, 0.9967, 0.6728], ["O", 0.9437, 0.3443, 0.3318], ["O", 0.8994, 0.757, 0.1339], ["O", 0.1438, 0.6106, 0.3209], ["Hf", 0.5487, 0.7982, 0.4735], ["Al", 0.4441, 0.4244, 0.5578], ["O", 0.9066, 0.0369, 0.4979], ["O", 0.8707, 0.0467, 0.241], ["Hf", 0.6833, 0.7376, 0.2087], ["O", 0.3899, 0.0764, 0.7274], ["O", 0.9423, 0.5656, 0.4353]]}, "run_times": ["r²SCAN and HSE06 on the channel's crystal in our DFT code (8 atoms): 8 s on 16 vCPUs (Intel Xeon).", "melt, quench and vibrations of the glass with PET-MAD, 6 runs (110 atoms): 1,183 to 3,055 s each on 4 vCPUs (AMD EPYC, Intel Xeon).", "r²SCAN relaxation of the glass in our DFT code, 6 runs (110 atoms): 103 to 421 s each on 16 vCPUs (AMD EPYC, Intel Xeon).", "levels of the glass in our DFT code, once with HSE06 and twice with dielectric-dependent PBE0, 6 runs (110 atoms): 289 to 497 s each on 16 vCPUs (AMD EPYC).", "melt and quench of the insulator on the channel with PET-MAD, 10 runs (279 atoms): 923 to 3,108 s each on 16 vCPUs (AMD EPYC, Intel Xeon).", "r²SCAN relaxation of the stack in our DFT code, 10 runs (375 atoms): 205 to 587 s each on 16 vCPUs (AMD EPYC, Intel Xeon)."]}